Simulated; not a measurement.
{"formula": "YTa2Fe3", "space_group": "P4/mmm", "property": "optical response and colour of a metal", "method": {"name": "r²SCAN", "program": "dft", "known_error": "In our tests on 21 metals, its reflectance near 633 nm missed the measured one by 4 percentage points in the median, but by 19 to 28 in copper, TiN and AuAl₂, and in an earlier test by 38 in VN."}, "notes": ["The spectrum is that of independent particles, without local fields or spin–orbit coupling. The free electrons' damping isn't calculated, but taken as 0.1 eV. The transitions between bands are smeared by 0.1 eV, and their lifetimes, which would smooth peaks and dips, are left out.", "A reflectance is a flat surface's at normal incidence, and the colour is that of its mirror reflection in daylight. They and ε are means over polarisations. The film is free-standing and has that mean ε, and the sunlight is AM1.5G. The sphere is far smaller than the wavelength, and a value for a range is a mean over photon energy. The dip is the lowest clear local minimum from 390 to 750 nm, and its place is only rough.", "These are the figures of the magnetic order that is given, and can change much with that order. The plasma energy and colour can be far off if the moments are false.", "The lowest plasmon is taken as the first energy at which ε₁ rises through zero with an ε₂ under 2, or under 5 if that zero is sharp. The strongest peak of energy loss can lie far higher. Over 8 eV ε₁ often grazes zero, so the plasmon can be many eV wide, and another zero could have counted. Its energy hasn't been tested against measurement.", "The remaining notes are on the crystal's structure and ground state.", "r²SCAN puts the magnetic metals Cr, Fe and Co too low in energy beside many of their compounds, so one that has been made can seem unstable, most of all where that element is among its competing phases.", "r²SCAN can give a metal moments that are too large, or that the real one lacks, and can choose the wrong order."], "caution": "The crystal's structure or ground state is in some doubt; see the notes after the results.", "values": {"unscreened_plasma_energy_of_free_electrons_eV": 3.37, "least_unscreened_plasma_energy_over_polarisations_eV": 2.74, "polarisation_of_plasmon_and_onset": "across c", "lowest_plasmon_eV": 16.94, "interband_onset_eV": null, "reflectance_percent": {"450 nm": 51, "550 nm": 52, "633 nm": 54, "650 nm": 54}, "permittivity_at_633_nm": {"ε1": 3.8, "ε2": 22}, "dip_in_reflectance": {"wavelength_nm": 460, "reflectance_percent": 50}, "interband_ε2": {"0.5 eV": 55, "0.75 eV": 49, "1 eV": 42, "1.25 eV": 33, "1.5 eV": 27, "2 eV": 22, "3 eV": 21, "5 eV": 13}, "colour_CIELAB": {"L*": 77, "a*": 1, "b*": 1, "C*": 1}, "sunlight_absorbed_by_an_opaque_piece_percent": 43, "daylight_through_a_10_nm_film_percent": 21, "width_of_hyperbolic_range_eV": 0.0, "absorption_of_a_small_sphere_in_water_um2_per_um3": {"400 to 700 nm": 11, "700 to 1350 nm": 4.4}, "mean_interband_ε2_from_800_to_2500_nm": 40}, "structure": {"cell": {"a": 3.106, "c": 9.802}, "sites": [["Y", "1a", 0, 0, 0], ["Ta", "2g", 0, 0, 0.3425], ["Fe", "1d", 0.5, 0.5, 0.5], ["Fe", "2h", 0.5, 0.5, 0.2091]], "relaxed_in": "r²SCAN", "starting_structure": "a guess, made by putting other elements into a known structure and scaling its cell"}, "ground_state": {"method": "r²SCAN", "program": "dft", "energy_above_hull_meV_per_atom": 140, "magnetic_order": "ferrimagnetic", "kind_of_order_is_decided_in_this_method": false}, "notes_on_the_results": {"notes": ["The free electrons' plasma energy is 3.37 eV (3.6 across c and 2.7 along c). The plasmon is given for light polarised across c, where the crystal conducts best. That polarisation's ε₁ first rises through zero at 0.55 eV, but with an ε₂ of 61 that is too damped to count as a plasmon. The lowest zero that is sharp, or has little loss, is the plasmon at 16.94 eV.", "For light polarised across c, the ε₂ of the transitions between bands is already over 1 at 0.3 eV, the lowest energy that is looked at, so no onset is given. A clear window, in which it stays under 1 just above the plasmon, is looked for only where the plasmon lies under 5 eV.", "The absorption of a small sphere of it in water has no strong, clear peak between 0.5 and 5 eV, but rises to 41 μm² per μm³ by 5 eV. The sphere's plasmon needs ε₁ near −3.5 and a small ε₂.", "From 1.09 eV to 1.52 eV, ε₁ is negative for one polarisation and positive for another, and that is the widest of several such stretches. But to count as hyperbolic it has to be larger in size than ε₂ in both, and no such range is 0.05 eV wide. Within that stretch it comes nearest at 1.24 eV, where ε is −2.5 + 38i across c and 7.4 + 27i along c.", "The remaining notes are on the crystal's structure and ground state.", "The magnetic order is undecided, since the lowest states are too close to rank with confidence."]}, "run_times": {"this_property": ["r²SCAN single point with independent-particle optics (6 atoms, 1,024 k-points, 105 bands, k·p interpolation between the k-points, spin-polarised): 3.1 min on 4 vCPUs (AMD EPYC)."]}}